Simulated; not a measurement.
{"formula": "CsLaTa2O7", "space_group": "P4/mmm", "property": "orbital make-up of the electronic states", "method": {"name": "r²SCAN, with Löwdin's projections of the states", "program": "our DFT code", "known_error": "In our tests on 61 crystals, our DFT code and VASP agreed within 0.05 eV on a centre and 1 point on a share nine times in ten, but another choice of orbitals often changes a share by 10 to 60% of itself, and typically moves a centre by 0.1 eV, or by 0.3 for an early metal's d and 0.7 for a metal's p."}, "notes": ["Our DFT code projects the states on free atoms' orbitals, made orthogonal by Löwdin's method, and our own script averages over energy, so counts and shares are approximate.", "A shell's centre is the mean energy of the middle 80% of its filled states, over all its element's atoms, and its marks are the means around their 10% and 90% points. Its count includes its share of the bonds, so a formally empty shell has one too.", "What a shell has below the lowest energy that is counted, as in the 2s bands of N, O and F, is left out, so its count can be short.", "Energies are from the valence-band top, and states are counted down to −12 eV, or −17 for Cs 5p. A shell may have gaps between its marks, so its centre is a mean and needn't be a level. Weight in a distant band can pull a mark far out, and the centre too.", "The shares of the highest filled and the lowest empty state are means over any states that are degenerate with them. Those within 0.3 eV can differ, since a flatter band nearby can outweigh that state.", "The rest of the states lies in shells that aren't named, such as most elements' outer s, or in no orbital, as between the atoms. Most metals' empty p shells aren't projected on, so their neighbours' counts and shares take in part of that weight.", "The empty d shell of Cs isn't projected on, so the other atoms' shares take in part of that weight.", "The d shell of La is wide enough to take in part of the neighbours' states, so its weight in the filled states can be too high.", "The f shell of La is empty in the free atom, so its count is mixed in from other states, and its weight in the filled states depends much on the projection.", "r²SCAN puts the empty f levels of La too low, so their share of the lowest empty states can be too high.", "These states are calculated without spin–orbit coupling, which would split Cs 5p and Ta 5d.", "The remaining notes are on the crystal's structure and ground state.", "The gap in r²SCAN is typically 20 to 30% too narrow, by our tests."], "values": {"filled_shells": {"Cs 5p": {"electrons_per_atom": 6.0, "centre_eV": -6.17, "lower_mark_eV": -6.7, "upper_mark_eV": -5.3}, "La 5d": {"electrons_per_atom": 1.1, "centre_eV": -2.74, "lower_mark_eV": -4.7, "upper_mark_eV": -0.8}, "La 4f": {"electrons_per_atom": 0.2, "centre_eV": -1.67, "lower_mark_eV": -4.1, "upper_mark_eV": -0.3}, "Ta 5d": {"electrons_per_atom": 2.4, "centre_eV": -3.62, "lower_mark_eV": -5.3, "upper_mark_eV": -1.4}, "O 2p": {"electrons_per_atom": 4.9, "centre_eV": -2.25, "lower_mark_eV": -4.8, "upper_mark_eV": -0.5}}, "shares_within_0.3_eV_of_the_valence_band_top_percent": {"O 2p": 94, "La 5d": 1, "La 4f": 1, "Ta 5d": 1, "the rest": 3}, "shares_within_0.3_eV_of_the_conduction_band_bottom_percent": {"Ta 5d": 91, "La 4f": 3, "La 5d": 3, "O 2p": 2, "the rest": 1}, "shares_of_the_highest_filled_state_percent": {"O 2p": 94, "La 4f": 3, "Ta 5d": 1, "the rest": 2}, "shares_of_the_lowest_empty_state_percent": {"Ta 5d": 94, "La 5d": 6}}, "structure": {"cell": {"a": 3.895, "c": 11.415}, "sites": [["Cs", "1a", 0, 0, 0], ["La", "1b", 0, 0, 0.5], ["Ta", "2h", 0.5, 0.5, 0.3013], ["O", "1d", 0.5, 0.5, 0.5], ["O", "2h", 0.5, 0.5, 0.1452], ["O", "4i", 0, 0.5, 0.3381]], "relaxed_in": "r²SCAN", "starting_structure": "a calculated one, made by putting other elements into a structure from the Materials Project or the Crystallography Open Database and relaxing it with the learned potential PET-OMat"}, "ground_state": {"method": "r²SCAN", "program": "our DFT code", "energy_above_hull_meV_per_atom": 3, "magnetic_order": "none"}, "notes_on_the_results": {"notes": ["The highest energy at which Cs 5p holds most of the states is −5.62 eV, with no empty range between that and the next filled states."]}, "run_times": {"this_property": ["Our DFT code, r²SCAN single point with density of states (11 atoms, 147 k-points, 980-point k-mesh for the density of states): 15 s on 16 vCPUs (Intel Xeon)."]}}